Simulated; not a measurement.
{"formula": "Y2CoRu3Si4", "space_group": "P-4m2", "property": "orbital make-up of the electronic states", "method": {"name": "r²SCAN, with Löwdin's projections of the states", "program": "our DFT code", "known_error": "In our tests on 61 crystals, our DFT code and VASP agreed within 0.05 eV on a centre and 1 point on a share nine times in ten, but another choice of orbitals often changes a share by 10 to 60% of itself, and typically moves a centre by 0.1 eV, or by 0.3 for an early metal's d and 0.7 for a metal's p."}, "notes": ["Our DFT code projects the states on free atoms' orbitals, made orthogonal by Löwdin's method, and our own script averages over energy, so counts and shares are approximate.", "A shell's centre is the mean energy of the middle 80% of its filled states, over all its element's atoms, and its marks are the means around their 10% and 90% points. Its count includes its share of the bonds, so a formally empty shell has one too.", "Energies are from the Fermi level, and states are counted down to −12 eV, or −17 for Y 4d and Si 3p. A shell may have gaps between its marks, so its centre is a mean and needn't be a level. Weight in a distant band can pull a mark far out, and the centre too.", "Densities of states are of both spins, and are converged to about 5%, except beside narrow peaks and in dips. Those at the Fermi level are averaged over about 0.1 eV, so beside a steep edge they take in its tail.", "The rest of the states lies in shells that aren't named, such as most elements' outer s, or in no orbital, as between the atoms. Most metals' empty p shells aren't projected on, so their neighbours' counts and shares take in part of that weight.", "The d shell of Y is wide enough to take in part of the neighbours' states, so its weight in the filled states and at the Fermi level can be too high.", "The remaining notes are on the crystal's structure and ground state.", "r²SCAN puts the magnetic metals Cr, Fe and Co too low in energy beside many of their compounds, so one that has been made can seem unstable, most of all where that element is among its competing phases."], "values": {"filled_shells": {"Y 4d": {"electrons_per_atom": 2.0, "centre_eV": -2.79, "lower_mark_eV": -7.7, "upper_mark_eV": -0.4}, "Co 3d": {"electrons_per_atom": 8.0, "centre_eV": -1.76, "lower_mark_eV": -3.5, "upper_mark_eV": -0.8}, "Ru 4d": {"electrons_per_atom": 7.6, "centre_eV": -2.63, "lower_mark_eV": -5.2, "upper_mark_eV": -0.8}, "Si 3p": {"electrons_per_atom": 2.8, "centre_eV": -3.61, "lower_mark_eV": -6.1, "upper_mark_eV": -1.3}}, "states_at_the_fermi_level_per_eV_per_atom": 0.44, "mean_states_per_eV_per_atom_in_ranges_from_the_fermi_level": {"−1.5 to 0 eV": 0.85, "−0.3 to 0 eV": 0.47, "0 to 0.3 eV": 0.39, "0 to 1.5 eV": 0.45}, "shares_at_the_fermi_level_percent": {"Ru 4d": 39, "Y 4d": 24, "Si 3p": 15, "Co 3d": 10, "the rest": 11}, "states_at_the_fermi_level_per_eV_per_atom_of_its_element": {"Y 4d": 0.53, "Co 3d": 0.42, "Ru 4d": 0.58, "Si 3p": 0.17}}, "structure": {"cell": {"a": 4.081, "c": 9.644}, "sites": [["Y", "2g", 0, 0.5, 0.2485], ["Co", "1a", 0, 0, 0], ["Ru", "1b", 0.5, 0.5, 0], ["Ru", "1c", 0.5, 0.5, 0.5], ["Ru", "1d", 0, 0, 0.5], ["Si", "2g", 0, 0.5, 0.6208], ["Si", "2g", 0, 0.5, 0.8822]], "relaxed_in": "r²SCAN", "starting_structure": "a calculated one, made by putting other elements into a structure from the Materials Project or the Crystallography Open Database and relaxing it with the learned potential PET-OMat"}, "ground_state": {"method": "r²SCAN", "program": "our DFT code", "energy_above_hull_meV_per_atom": 14, "magnetic_order": "none"}, "notes_on_the_results": {"notes": ["Within 1.5 eV of the Fermi level the density of states, per eV and atom and averaged over about 0.1 eV, is highest (1.35) at −1.45 eV. Within 1.5 eV of the Fermi level it is lowest (0.32) at +0.35 eV."]}, "run_times": {"this_property": ["Our DFT code, r²SCAN single point with density of states (10 atoms, 324 k-points, 1,792-point k-mesh for the density of states): 25 s on 16 vCPUs (AMD EPYC)."]}}